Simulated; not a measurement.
{"formula": "La5Se6", "space_group": "C2/m", "property": "plasma frequency and Fermi velocity", "method": {"name": "r²SCAN+rVV10", "program": "The DFT code and BoltzTraP2 26.3.1", "known_error": "In our tests on 28 metals, its plasma frequencies missed the measured ones by 13% in the median and were mostly too high, most of all in the magnets Fe and FeSn, at 1.7 and 2.6 times the measured."}, "notes": ["BoltzTraP2 interpolated the bands from 553 irreducible k-points. The sums over the Fermi surface are at 300 K, without spin–orbit coupling. The plasma frequency is Drude's, unscreened. All electrons are taken to have one mean free path λ, which isn't calculated. Correlations that make electrons heavier are left out."], "values": {"plasma_frequency_eV": 3.41, "rms_fermi_velocity_1e5_m_per_s": 5.32, "resistivity_times_mean_free_path_1e-16_ohm_m2": 23.2, "lowest_plasma_frequency_eV": 3.1, "highest_plasma_frequency_eV": 3.7, "resistivity_times_mean_free_path_along_best_axis_1e-16_ohm_m2": 19.8, "resistivity_times_mean_free_path_along_worst_axis_1e-16_ohm_m2": 28.7}, "structure": {"cell": {"a": 7.44, "b": 12.847, "c": 7.406, "beta": 109.41}, "sites": [["La", "2a", 0, 0, 0], ["La", "4g", 0, 0.3366, 0], ["La", "4h", 0, 0.1662, 0.5], ["Se", "4i", 0.2503, 0, 0.7452], ["Se", "8j", 0.25, 0.1664, 0.2498]], "relaxed_in": "r²SCAN+rVV10", "starting_structure": "a calculated one from the Alexandria database"}, "ground_state": {"method": "r²SCAN+rVV10", "program": "dft", "energy_above_hull_meV_per_atom": 38, "magnetic_order": "none"}, "notes_on_the_results": {"notes": ["The plasma frequency is 3.70 eV at 9° from the normal to the ab plane, 3.40 along b and 3.10 at 9° from a, with a root mean square of 3.41. On their own k-mesh, these sums have 0.48 states per eV and atom at the Fermi level.", "The resistivity times λ is 19.8 × 10⁻¹⁶ Ω m² at 9° from the normal to the ab plane, 22.9 along b and 28.7 at 9° from a, with a harmonic mean of 23.2."]}, "run_times": {"this_property": ["r²SCAN+rVV10 single point with band energies, 5 runs (11 atoms, 135 k-points): from 16 s (bands at 77 k-points) to 47 s (bands at 553 k-points) on 16 vCPUs (AMD EPYC), summing to 2.7 min.", "BoltzTraP2, band interpolation and Boltzmann transport, 3 runs (11 atoms): from 4 s (5 bands, 77 irreducible k-points) to 7 s (6 bands, 553 irreducible k-points) on 4 vCPUs (Intel Xeon), summing to 15 s.", "Together these used 44 vCPU-minutes."]}}